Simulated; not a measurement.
{"formula": "SrPt2In2", "space_group": "C2/m", "property": "electric field gradients and quadrupole couplings", "method": {"name": "r²SCAN", "program": "dft", "known_error": "These runs use's own PAW data, which differ from the ground state's."}, "notes": ["The gradients are for atoms at rest. Vzz is the tensor's principal value of largest size. A coupling is the size of eQVzz/h, for the isotope's tabulated quadrupole moment Q (Stone, IAEA, INDC(NDS)-0833, 2021).", "Spin–orbit coupling is left out, which can move the gradients at and beside Pt and In. In our tests it moved some heavy elements' by next to nothing, and Bi's in Bi₂Se₃ by over half.", "We haven't compared a gradient at Pt with measurement, so the known error doesn't cover it."], "caution": "Some of these results are doubtful; see the notes after them.", "structure": {"cell": {"a": 10.568, "b": 4.476, "c": 5.298, "beta": 107.39}, "sites": [["Sr", "2a", 0, 0, 0], ["Pt", "4i", 0.2649, 0, 0.8536], ["In", "4i", 0.348, 0, 0.4147]], "relaxed_in": "r²SCAN", "starting_structure": "a calculated one, made by putting other elements into a structure from the Materials Project or the Crystallography Open Database and relaxing it with the learned potential PET-OMat"}, "values": {"sites": {"Sr": {"Vzz_1e21_V_per_m2": -9.08, "asymmetry": 0.84, "isotope": "87Sr", "quadrupole_coupling_size_MHz": 66.9, "highest_NQR_line_MHz": 10.5}, "Pt": {"Vzz_1e21_V_per_m2": 25.2, "asymmetry": 0.14, "Vzz_axis": "at 73° to its shortest bond (to In)"}, "In": {"Vzz_1e21_V_per_m2": -8.59, "asymmetry": 0.28, "isotope": "115In", "quadrupole_coupling_size_MHz": 160, "highest_NQR_line_MHz": 26.6}}}, "ground_state": {"method": "r²SCAN", "program": "dft", "energy_above_hull_meV_per_atom": 31, "magnetic_order": "none"}, "notes_on_the_results": {"notes": ["By Löwdin's projections in the DFT code, Pt's d orbitals hold 9.15 electrons, and dxy + dx²−y² − (dxz + dyz)/2 − dz² is −0.11, with z along the axis of Vzz. These counts move charge from anions to cations, so they compare only between sites with like neighbours, and to about 0.03 electron. A positive imbalance makes Vzz more positive, but uneven p orbitals, which aren't counted, often outweigh it.", "The gradient at Pt is what is left of large parts that cancel.", "At Sr and In, a coarser mesh of k-points may change the gradient by up to a quarter, or by 0.04 × 10²¹ V/m² where it is small.", "Where the asymmetry is near 1, Vzz's sign and axis say little.", "The remaining notes are on the crystal's structure and ground state.", "The crystal lies 31 meV per atom above another structure of this formula, one from Alexandria in space group P2_1/m."]}, "run_times": {"this_property": ["r²SCAN single point with electric field gradients (5 atoms, 3,456 k-points): 75 s on 4 vCPUs (Intel Xeon).", "r²SCAN single point with electric field gradients on a coarser k-mesh as a check (5 atoms, 1,620 k-points): 87 s on 4 vCPUs (Intel Xeon).", "r²SCAN single point (5 atoms, 768 k-points): 44 s on 4 vCPUs (Intel Xeon).", "Together these used 14 vCPU-minutes."]}}